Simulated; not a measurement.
{"formula": "Mg2Ag7Zn2", "space_group": "Imm2", "property": "optical response and colour of a metal", "method": {"name": "r²SCAN", "program": "dft", "known_error": "In our tests on 21 metals, its reflectance near 633 nm missed the measured one by 4 percentage points in the median, but by 19 to 28 in copper, TiN and AuAl₂, and in an earlier test by 38 in VN."}, "notes": ["The spectrum is that of independent particles, without local fields or spin–orbit coupling. The free electrons' damping isn't calculated, but taken as 0.1 eV. The transitions between bands are smeared by 0.1 eV, and their lifetimes, which would smooth peaks and dips, are left out.", "A reflectance is a flat surface's at normal incidence, and the colour is that of its mirror reflection in daylight. They and ε are means over polarisations. The film is free-standing and has that mean ε, and the sunlight is AM1.5G. The sphere is far smaller than the wavelength, and a value for a range is a mean over photon energy.", "r²SCAN puts the filled d bands of Ag too high, so any transitions from them begin too low, in a true metal by some tenths of an eV.", "The lowest plasmon is taken as the first energy at which ε₁ rises through zero with an ε₂ under 2, or under 5 if that zero is sharp. The strongest peak of energy loss can lie far higher."], "values": {"unscreened_plasma_energy_of_free_electrons_eV": 6.85, "least_unscreened_plasma_energy_over_polarisations_eV": 6.05, "polarisation_of_plasmon_and_onset": "along c", "lowest_plasmon_eV": 7.31, "interband_onset_eV": null, "reflectance_percent": {"450 nm": 72, "550 nm": 81, "633 nm": 88, "650 nm": 88}, "permittivity_at_633_nm": {"ε1": -21, "ε2": 7.1}, "interband_ε2": {"0.5 eV": 106, "0.75 eV": 56, "1 eV": 53, "1.25 eV": 29, "1.5 eV": 15, "2 eV": 6.2, "3 eV": 5.1, "5 eV": 3.3}, "plasmonic_quality_−ε1/ε2_at_633_nm": 2.9, "colour_CIELAB": {"L*": 92, "a*": 3, "b*": 7, "C*": 7}, "sunlight_absorbed_by_an_opaque_piece_percent": 16, "daylight_through_a_10_nm_film_percent": 37, "width_of_hyperbolic_range_eV": 0.0, "absorption_of_a_small_sphere_in_water_um2_per_um3": {"400 to 700 nm": 19, "700 to 1350 nm": 1.4}, "mean_interband_ε2_from_800_to_2500_nm": 47}, "structure": {"cell": {"a": 4.48, "b": 12.61, "c": 6.724}, "sites": [["Mg", "4d", 0, 0.2059, 0], ["Ag", "2a", 0, 0, 0.1852], ["Ag", "4d", 0, 0.1562, 0.4991], ["Ag", "4d", 0, 0.3612, 0.7089], ["Ag", "4d", 0, 0.3717, 0.2927], ["Zn", "2a", 0, 0, 0.7781], ["Zn", "2b", 0, 0.5, 0.9911]], "relaxed_in": "r²SCAN", "starting_structure": "a calculated one from the Alexandria database"}, "ground_state": {"method": "r²SCAN", "program": "dft", "energy_above_hull_meV_per_atom": 65, "magnetic_order": "none"}, "notes_on_the_results": {"notes": ["The free electrons' plasma energy is 6.85 eV (7.1 along a, 6.0 along b and 7.3 along c). The plasmon is given for light polarised along c, where the crystal conducts best. With the transitions between bands, the lowest plasmon lies at 7.31 eV, where that polarisation's ε₁ rises through zero and ε₂, with the free electrons' part, is 1.7. By axis, the lowest plasmons are: 7.28 eV along a, 7.24 eV along b and 7.31 eV along c.", "For light polarised along c, the ε₂ of the transitions between bands is already over 1 at 0.3 eV, the lowest energy that is looked at, so no onset is given. A clear window, in which it stays under 1 just above the plasmon, is looked for only where the plasmon lies under 5 eV.", "At 633 nm, depending on the polarisation, it reflects 87% along a, 86% along b and 90% along c, a contrast of 5 points by the unrounded values.", "The absorption of a small sphere of it in water has no strong, clear peak between 0.5 and 5 eV, but rises to 127 μm² per μm³ by 5 eV. The sphere's plasmon needs ε₁ near −3.5 and a small ε₂."]}, "run_times": {"this_property": ["r²SCAN single point with independent-particle optics (11 atoms, 320 k-points, 160-point k-mesh for the optics, 149 bands, k·p interpolation between the k-points): 3.2 min on 4 vCPUs (AMD EPYC)."]}}